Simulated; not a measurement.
{"formula": "RbHoCdBr6", "space_group": "P-31c", "property": "effective masses", "method": {"name": "r²SCAN+rVV10 without spin–orbit coupling or phonons, as the bare bands' conductivity masses, averaged over each edge's carriers at 300 K", "program": "Our DFT code and BoltzTraP2 26.3.1"}, "notes": ["A carrier's mass is the harmonic mean over directions.", "The distance to the next band is the least at one k-point, among the states within 0.1 eV of the edge.", "Real 4f levels, which are left out, can lie within the gap, and then take the place of a band edge.", "Spin–orbit coupling splits a degenerate valence top, and can make the holes' density-of-states mass lighter.", "The remaining notes are on the crystal's structure and ground state.", "Ho is calculated as trivalent, with its 4f electrons held in the core, so their moment and levels are left out. Its PAW file is pslibrary's, regenerated with an added f projector that was set by agreement with VASP.", "The gap in r²SCAN+rVV10 is usually too narrow, but the 4f levels that are left out, above all Pr's and Tb's, can really lie inside a wide gap, and make the real one narrower still."], "caution": "Some of these results are doubtful; see the notes after them.", "structure": {"cell": {"a": 7.188, "c": 14.509}, "sites": [["Rb", "2b", 0, 0, 0], ["Ho", "2c", "1/3", "2/3", 0.25], ["Cd", "2d", "2/3", "1/3", 0.25], ["Br", "12i", -0.0002, 0.3754, 0.1385]], "relaxed_in": "r²SCAN+rVV10", "starting_structure": "a calculated one from the Alexandria database"}, "values": {"electron_mass_mₑ": 0.86, "electron_masses_by_direction_mₑ": {"in the ab plane": 0.62, "along c": 4.2}, "electron_density_of_states_mass_mₑ": 0.95, "effective_density_of_conduction_states_at_300_K_per_cm3": 2.3e+19, "conduction_bottom_at": "Γ", "distance_to_the_next_conduction_band_eV": 0.0, "hole_mass_mₑ": 6.6, "hole_masses_by_direction_mₑ": {"in the ab plane": 4.8, "along c": 27}, "hole_density_of_states_mass_mₑ": 9.1, "effective_density_of_valence_states_at_300_K_per_cm3": 6.9e+20, "valence_top_at": "Γ", "distance_to_the_next_valence_band_eV": 0.0}, "ground_state": {"method": "r²SCAN+rVV10", "program": "our DFT code", "energy_above_hull_meV_per_atom": 28, "magnetic_order_without_4f_moments": "none"}, "notes_on_the_results": {"notes": ["Two bands meet at the valence top, to within 5 meV."], "on_the_method": {"known_error": "We have no test on bands as narrow as its holes', whose masses depend strongly on the functional, and whose real carriers often hop as small polarons."}}, "run_times": {"this_property": ["Our DFT code, r²SCAN+rVV10 single point with band energies, 5 runs (18 atoms, 32 k-points): from 10 s (bands at 17 k-points) to 53 s (bands at 320 k-points) on 16 vCPUs (Intel Xeon), summing to 2.8 min.", "BoltzTraP2, band interpolation and Boltzmann transport (18 atoms, 16 bands, 128 irreducible k-points): 3 s on 4 vCPUs (AMD EPYC).", "Together these used 46 vCPU-minutes."]}}